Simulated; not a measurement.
{"series": "Monolayers with Bi on the site of a cation", "what_changes": "the host", "about": "These values are gathered from the members' own records, and the series may have further members that aren't given here. A pair of members is compared in the methods that have both. The methods disagree on it if two put it in opposite orders, each by more than any stated margin, and it's otherwise too close to tell if one is within that margin. Signs are counted likewise. A percentage is null where the mean size is within the margin. Agreement between methods doesn't show that they're right.", "quantities": [{"quantity": "the neutral defect's formation energy, with every element from its own phase, in eV", "methods_and_checks": ["Plane-wave DFT, of single defects or pairs in free-standing monolayers, in cells of 72 to 252 sites at Γ, with no spin–orbit coupling. Each charge's lowest shape and spin was searched for, and charged cells are corrected to a lone defect. HSE06, r²SCAN+rVV10 and rev-vdW-DF2 are relaxed on their own lattices. The screened hybrid, whose exact exchange follows the sheet's screening, is a single point on HSE06's structure. X_Y is X on a site of Y, v a vacancy, ad an adatom and i an interstitial. The levels missed their lab check, by about 15% of the gap against 12 that were measured on substrates, and ordered those no better than chance. HSE06's type of doping was right in 24 of 26 cases. No formation energy was checked against a measurement."], "members": [{"member": "Bi_Mo in MoS₂", "HSE06": 6.98, "r²SCAN+rVV10": 6.42, "rev-vdW-DF2": 6.24}, {"member": "Bi_W in WS₂", "HSE06": 6.95, "r²SCAN+rVV10": 6.46, "rev-vdW-DF2": 6.22}, {"member": "Bi_W in WSe₂", "HSE06": 5.46, "r²SCAN+rVV10": 5.01, "rev-vdW-DF2": 4.81}, {"member": "Bi_Mo in MoSe₂", "HSE06": 5.65, "r²SCAN+rVV10": 5.17, "rev-vdW-DF2": 5.0}, {"member": "Bi_Mo in MoTe₂", "note": "At the charge 0, r²SCAN+rVV10 has another shape or spin than HSE06, and rev-vdW-DF2 starts from that.", "HSE06": 4.03, "r²SCAN+rVV10": 3.68, "rev-vdW-DF2": 3.6}, {"member": "Bi_B in h-BN", "note": "The defect bends or strains the whole cell, so its energies depend on the cell's size, and a substrate would change them.", "HSE06": 5.55, "r²SCAN+rVV10": 5.4, "rev-vdW-DF2": 5.27}, {"member": "Bi_In in InSe", "HSE06": 1.74, "r²SCAN+rVV10": 1.81, "rev-vdW-DF2": 1.35}, {"member": "Bi_Hf in HfS₂", "note": "In rev-vdW-DF2 a carrier spreads over the cell, unlike in HSE06.", "HSE06": 5.77, "r²SCAN+rVV10": 5.64, "rev-vdW-DF2": 4.88}, {"member": "Bi_Pt in PtSe₂", "note": "Its reservoir is a metal that HSE06 suits poorly. The defect overlaps its images, so this value depends on the cell's size. In r²SCAN+rVV10 it moves by +0.19 eV from Γ to the zone's boundary.", "HSE06": 1.51, "r²SCAN+rVV10": 1.04, "rev-vdW-DF2": 0.93}, {"member": "Bi_Sn in SnS₂", "HSE06": 1.64, "r²SCAN+rVV10": 1.57, "rev-vdW-DF2": 1.31}, {"member": "Bi_Sn in SnSe₂", "HSE06": 1.16, "r²SCAN+rVV10": 1.1, "rev-vdW-DF2": 0.88}, {"member": "Bi_Ga in GaSe", "HSE06": 2.32, "r²SCAN+rVV10": 2.34, "rev-vdW-DF2": 1.92}, {"member": "Bi_Ga in GaS", "HSE06": 2.71, "r²SCAN+rVV10": 2.73, "rev-vdW-DF2": 2.3}, {"member": "Bi_Ga in GaTe", "HSE06": 1.79, "r²SCAN+rVV10": 1.8, "rev-vdW-DF2": 1.45}, {"member": "Bi_Sn in SnO", "HSE06": 1.94, "r²SCAN+rVV10": 1.95, "rev-vdW-DF2": 1.94}, {"member": "Bi_Sn in SnS", "HSE06": 1.31, "r²SCAN+rVV10": 1.23, "rev-vdW-DF2": 1.2}, {"member": "Bi_Sn in SnSe", "HSE06": 1.11, "r²SCAN+rVV10": 1.04, "rev-vdW-DF2": 1.06}, {"member": "Bi_Ge in GeS", "HSE06": 1.07, "r²SCAN+rVV10": 0.95, "rev-vdW-DF2": 0.97}, {"member": "Bi_Ge in GeSe", "HSE06": 0.79, "r²SCAN+rVV10": 0.69, "rev-vdW-DF2": 0.75}], "agreement": {"margin": 0.1, "all methods": {"on_each_member's_sign": {"agree": 19, "disagree": 0}, "on_each_pair's_order": {"agree": 155, "disagree": 4, "too_close_to_tell": 12}}, "r²SCAN+rVV10 against HSE06": {"on_each_member's_sign": {"agree": 19, "disagree": 0}, "on_each_pair's_order": {"agree": 159, "disagree": 1, "too_close_to_tell": 11}, "mean_difference": -0.182, "mean_absolute_difference_as_percent_of_the_mean_size": 6.2, "mean_absolute_difference_in_changes_between_members_as_percent_of_their_mean_size": 9.6}, "rev-vdW-DF2 against HSE06": {"on_each_member's_sign": {"agree": 19, "disagree": 0}, "on_each_pair's_order": {"agree": 155, "disagree": 4, "too_close_to_tell": 12}, "mean_difference": -0.389, "mean_absolute_difference_as_percent_of_the_mean_size": 12.4, "mean_absolute_difference_in_changes_between_members_as_percent_of_their_mean_size": 12.6}}}, {"quantity": "the (+1/0) level, in eV above the middle of each method's own gap", "methods_and_checks": ["Plane-wave DFT, of single defects or pairs in free-standing monolayers, in cells of 72 to 252 sites at Γ, with no spin–orbit coupling. Each charge's lowest shape and spin was searched for, and charged cells are corrected to a lone defect. HSE06, r²SCAN+rVV10 and rev-vdW-DF2 are relaxed on their own lattices. The screened hybrid, whose exact exchange follows the sheet's screening, is a single point on HSE06's structure. X_Y is X on a site of Y, v a vacancy, ad an adatom and i an interstitial. The levels missed their lab check, by about 15% of the gap against 12 that were measured on substrates, and ordered those no better than chance. HSE06's type of doping was right in 24 of 26 cases. No formation energy was checked against a measurement."], "members": [{"member": "Bi_Mo in MoS₂", "note": "HSE06's gap is 2.22 eV.", "HSE06": -0.85, "screened hybrid": -0.82, "r²SCAN+rVV10": -0.83, "rev-vdW-DF2": -0.86}, {"member": "Bi_W in WS₂", "note": "HSE06's gap is 2.36 eV.", "HSE06": -1.0, "screened hybrid": -0.97, "r²SCAN+rVV10": -0.95, "rev-vdW-DF2": -0.98}, {"member": "Bi_W in WSe₂", "note": "HSE06's gap is 2.08 eV.", "HSE06": -0.89, "screened hybrid": -0.86, "r²SCAN+rVV10": -0.83, "rev-vdW-DF2": -0.85}, {"member": "Bi_Mo in MoSe₂", "note": "HSE06's gap is 1.98 eV.", "HSE06": -0.74, "screened hybrid": -0.71, "r²SCAN+rVV10": -0.71, "rev-vdW-DF2": -0.76}, {"member": "Bi_Mo in MoTe₂", "note": "HSE06's gap is 1.57 eV. At the charge 0, r²SCAN+rVV10 has another shape or spin than HSE06, and rev-vdW-DF2 starts from that.", "HSE06": -0.56, "screened hybrid": -0.56, "r²SCAN+rVV10": -0.52, "rev-vdW-DF2": -0.55}, {"member": "Bi_B in h-BN", "note": "No such level was found in or near the gap."}, {"member": "Bi_In in InSe", "note": "HSE06's gap is 2.27 eV.", "HSE06": -0.61, "screened hybrid": -0.63, "r²SCAN+rVV10": -0.65, "rev-vdW-DF2": -0.57}, {"member": "Bi_Hf in HfS₂", "note": "HSE06's gap is 2.18 eV.", "HSE06": -1.0, "screened hybrid": -1.05, "r²SCAN+rVV10": -1.04}, {"member": "Bi_Pt in PtSe₂", "note": "HSE06's gap is 1.98 eV.", "HSE06": -0.5, "screened hybrid": -0.44, "r²SCAN+rVV10": -0.46, "rev-vdW-DF2": -0.45}, {"member": "Bi_Sn in SnS₂", "note": "HSE06's gap is 2.52 eV.", "HSE06": -0.67, "screened hybrid": -0.7, "r²SCAN+rVV10": -0.72, "rev-vdW-DF2": -0.69}, {"member": "Bi_Sn in SnSe₂", "note": "HSE06's gap is 1.52 eV.", "HSE06": -0.18, "screened hybrid": -0.38, "r²SCAN+rVV10": -0.54, "rev-vdW-DF2": -0.24}, {"member": "Bi_Ga in GaSe", "note": "HSE06's gap is 2.85 eV.", "HSE06": -0.82, "screened hybrid": -0.84, "r²SCAN+rVV10": -0.86, "rev-vdW-DF2": -0.73}, {"member": "Bi_Ga in GaS", "note": "HSE06's gap is 3.24 eV.", "HSE06": -0.94, "screened hybrid": -0.96, "r²SCAN+rVV10": -0.93, "rev-vdW-DF2": -0.98}, {"member": "Bi_Ga in GaTe", "note": "HSE06's gap is 2.17 eV.", "HSE06": -0.67, "screened hybrid": -0.66, "r²SCAN+rVV10": -0.64, "rev-vdW-DF2": -0.65}, {"member": "Bi_Sn in SnO", "note": "HSE06's gap is 3.99 eV.", "HSE06": 0.26, "screened hybrid": 0.24, "r²SCAN+rVV10": 0.13, "rev-vdW-DF2": 0.22}, {"member": "Bi_Sn in SnS", "note": "HSE06's gap is 2.23 eV. In HSE06 the charge 0 is never the lowest (negative U).", "HSE06": 0.48, "screened hybrid": 0.39, "r²SCAN+rVV10": 0.28, "rev-vdW-DF2": 0.31}, {"member": "Bi_Sn in SnSe", "note": "HSE06's gap is 1.60 eV. In HSE06 the charge 0 is never the lowest (negative U).", "HSE06": 0.35, "screened hybrid": 0.25, "r²SCAN+rVV10": 0.21, "rev-vdW-DF2": 0.27}, {"member": "Bi_Ge in GeS", "note": "HSE06's gap is 2.46 eV.", "HSE06": 0.09, "screened hybrid": 0.0, "r²SCAN+rVV10": -0.04, "rev-vdW-DF2": 0.05}, {"member": "Bi_Ge in GeSe", "note": "HSE06's gap is 1.91 eV.", "HSE06": 0.04, "screened hybrid": -0.07, "r²SCAN+rVV10": -0.08, "rev-vdW-DF2": -0.04}], "agreement": {"margin": 0.1, "all methods": {"on_each_member's_sign": {"agree": 16, "disagree": 0, "too_close_to_tell": 2}, "on_each_pair's_order": {"agree": 122, "disagree": 0, "too_close_to_tell": 31}}, "screened hybrid against HSE06": {"on_each_member's_sign": {"agree": 16, "disagree": 0, "too_close_to_tell": 2}, "on_each_pair's_order": {"agree": 132, "disagree": 0, "too_close_to_tell": 21}, "mean_difference": -0.0311, "mean_absolute_difference_as_percent_of_the_mean_size": 8.8, "mean_absolute_difference_in_changes_between_members_as_percent_of_their_mean_size": 13.0}, "r²SCAN+rVV10 against HSE06": {"on_each_member's_sign": {"agree": 16, "disagree": 0, "too_close_to_tell": 2}, "on_each_pair's_order": {"agree": 128, "disagree": 0, "too_close_to_tell": 25}, "mean_difference": -0.0539, "mean_absolute_difference_as_percent_of_the_mean_size": 14.4, "mean_absolute_difference_in_changes_between_members_as_percent_of_their_mean_size": 21.1}, "rev-vdW-DF2 against HSE06": {"on_each_member's_sign": {"agree": 15, "disagree": 0, "too_close_to_tell": 2}, "on_each_pair's_order": {"agree": 113, "disagree": 0, "too_close_to_tell": 23}, "mean_difference": -0.0171, "mean_absolute_difference_as_percent_of_the_mean_size": 8.6, "mean_absolute_difference_in_changes_between_members_as_percent_of_their_mean_size": 12.5}}}, {"quantity": "the (0/-1) level, in eV above the middle of each method's own gap", "methods_and_checks": ["Plane-wave DFT, of single defects or pairs in free-standing monolayers, in cells of 72 to 252 sites at Γ, with no spin–orbit coupling. Each charge's lowest shape and spin was searched for, and charged cells are corrected to a lone defect. HSE06, r²SCAN+rVV10 and rev-vdW-DF2 are relaxed on their own lattices. The screened hybrid, whose exact exchange follows the sheet's screening, is a single point on HSE06's structure. X_Y is X on a site of Y, v a vacancy, ad an adatom and i an interstitial. The levels missed their lab check, by about 15% of the gap against 12 that were measured on substrates, and ordered those no better than chance. HSE06's type of doping was right in 24 of 26 cases. No formation energy was checked against a measurement."], "members": [{"member": "Bi_Mo in MoS₂", "note": "HSE06's gap is 2.22 eV.", "HSE06": 0.04, "screened hybrid": 0.06, "r²SCAN+rVV10": 0.03, "rev-vdW-DF2": -0.01}, {"member": "Bi_W in WS₂", "note": "HSE06's gap is 2.36 eV.", "HSE06": -0.03, "screened hybrid": -0.01, "r²SCAN+rVV10": -0.02, "rev-vdW-DF2": -0.07}, {"member": "Bi_W in WSe₂", "note": "HSE06's gap is 2.08 eV.", "HSE06": 0.02, "screened hybrid": 0.03, "r²SCAN+rVV10": 0.02, "rev-vdW-DF2": -0.03}, {"member": "Bi_Mo in MoSe₂", "note": "HSE06's gap is 1.98 eV.", "HSE06": 0.06, "screened hybrid": 0.08, "r²SCAN+rVV10": 0.07, "rev-vdW-DF2": 0.0}, {"member": "Bi_Mo in MoTe₂", "note": "HSE06's gap is 1.57 eV. At the charge 0, r²SCAN+rVV10 has another shape or spin than HSE06, and rev-vdW-DF2 starts from that.", "HSE06": 0.02, "screened hybrid": 0.1, "r²SCAN+rVV10": 0.09, "rev-vdW-DF2": 0.05}, {"member": "Bi_B in h-BN", "note": "HSE06's gap is 5.67 eV.", "HSE06": 2.48, "screened hybrid": 2.66, "r²SCAN+rVV10": 2.09, "rev-vdW-DF2": 2.19}, {"member": "Bi_In in InSe", "note": "HSE06's gap is 2.27 eV.", "HSE06": 1.35, "screened hybrid": 1.32, "r²SCAN+rVV10": 1.23}, {"member": "Bi_Hf in HfS₂", "note": "HSE06's gap is 2.18 eV. In rev-vdW-DF2 a carrier spreads over the cell, unlike in HSE06.", "HSE06": -0.7, "screened hybrid": -0.71, "r²SCAN+rVV10": -0.67, "rev-vdW-DF2": -0.41}, {"member": "Bi_Pt in PtSe₂", "note": "HSE06's gap is 1.98 eV.", "HSE06": 0.49, "screened hybrid": 0.57, "r²SCAN+rVV10": 0.54, "rev-vdW-DF2": 0.5}, {"member": "Bi_Sn in SnS₂", "note": "HSE06's gap is 2.52 eV.", "HSE06": 0.08, "screened hybrid": 0.1, "r²SCAN+rVV10": 0.1, "rev-vdW-DF2": 0.08}, {"member": "Bi_Sn in SnSe₂", "note": "HSE06's gap is 1.52 eV.", "HSE06": -0.04, "screened hybrid": -0.01, "r²SCAN+rVV10": -0.01, "rev-vdW-DF2": -0.03}, {"member": "Bi_Ga in GaSe", "note": "HSE06's gap is 2.85 eV. At the charge -1, r²SCAN+rVV10 has another shape or spin than HSE06, and rev-vdW-DF2 starts from that.", "HSE06": 1.12, "screened hybrid": 1.1, "r²SCAN+rVV10": 0.95, "rev-vdW-DF2": 1.2}, {"member": "Bi_Ga in GaS", "note": "HSE06's gap is 3.24 eV. At the charge -1, r²SCAN+rVV10 has another shape or spin than HSE06, and rev-vdW-DF2 starts from that.", "HSE06": 1.25, "screened hybrid": 1.24, "r²SCAN+rVV10": 1.13, "rev-vdW-DF2": 1.18}, {"member": "Bi_Ga in GaTe", "note": "HSE06's gap is 2.17 eV.", "HSE06": 1.01, "screened hybrid": 0.99, "r²SCAN+rVV10": 0.91, "rev-vdW-DF2": 1.03}, {"member": "Bi_Sn in SnO", "note": "HSE06's gap is 3.99 eV.", "HSE06": 0.5, "screened hybrid": 0.58, "r²SCAN+rVV10": 0.62, "rev-vdW-DF2": 0.58}, {"member": "Bi_Sn in SnS", "note": "HSE06's gap is 2.23 eV. In HSE06 the charge 0 is never the lowest (negative U).", "HSE06": 0.28, "screened hybrid": 0.29, "r²SCAN+rVV10": 0.4, "rev-vdW-DF2": 0.55}, {"member": "Bi_Sn in SnSe", "note": "HSE06's gap is 1.60 eV. In HSE06 the charge 0 is never the lowest (negative U).", "HSE06": 0.18, "screened hybrid": 0.18, "r²SCAN+rVV10": 0.27, "rev-vdW-DF2": 0.35}, {"member": "Bi_Ge in GeS", "note": "HSE06's gap is 2.46 eV.", "HSE06": 0.4, "screened hybrid": 0.49, "r²SCAN+rVV10": 0.5, "rev-vdW-DF2": 0.58}, {"member": "Bi_Ge in GeSe", "note": "HSE06's gap is 1.91 eV.", "HSE06": 0.19, "screened hybrid": 0.27, "r²SCAN+rVV10": 0.27, "rev-vdW-DF2": 0.4}], "agreement": {"margin": 0.1, "all methods": {"on_each_member's_sign": {"agree": 12, "disagree": 0, "too_close_to_tell": 7}, "on_each_pair's_order": {"agree": 136, "disagree": 0, "too_close_to_tell": 35}}, "screened hybrid against HSE06": {"on_each_member's_sign": {"agree": 12, "disagree": 0, "too_close_to_tell": 7}, "on_each_pair's_order": {"agree": 142, "disagree": 0, "too_close_to_tell": 29}, "mean_difference": 0.0332, "mean_absolute_difference_as_percent_of_the_mean_size": 7.9, "mean_absolute_difference_in_changes_between_members_as_percent_of_their_mean_size": 7.6}, "r²SCAN+rVV10 against HSE06": {"on_each_member's_sign": {"agree": 12, "disagree": 0, "too_close_to_tell": 7}, "on_each_pair's_order": {"agree": 142, "disagree": 0, "too_close_to_tell": 29}, "mean_difference": -0.00947, "mean_absolute_difference_as_percent_of_the_mean_size": 16.0, "mean_absolute_difference_in_changes_between_members_as_percent_of_their_mean_size": 17.4}, "rev-vdW-DF2 against HSE06": {"on_each_member's_sign": {"agree": 11, "disagree": 0, "too_close_to_tell": 7}, "on_each_pair's_order": {"agree": 122, "disagree": 0, "too_close_to_tell": 31}, "mean_difference": 0.0439, "mean_absolute_difference_as_percent_of_the_mean_size": 21.5, "mean_absolute_difference_in_changes_between_members_as_percent_of_their_mean_size": 22.3}}}]}